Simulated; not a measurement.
{"material": "amorphous Si₂Tb₂O₇ on monolayer WSe₂", "family": "amorphous insulators on monolayer channels", "design": {"channel": "WSe2", "host": "Si", "guest": "Tb", "share": 0.5, "nitrogen": 0}, "what": "one periodic stack of amorphous Si₂Tb₂O₇ and monolayer WSe₂, with two interfaces", "formula": "Tb22W12H8O81Se24Si22", "method": "A stack is periodic, with one perfect trigonal prismatic sheet of 12 formula units between the two faces of a film of the insulator. The film was melted and quenched alone by the learned potential PET-MAD, with every mass set to 25 u, and four hydrogens on each face, which extra anions balance (two H₂O in an oxide). Restraints kept it within 21 Å, the anions apart, and each hydrogen on an anion near its face. That potential, with D3's dispersion, laid the sheet on the film and set the stack's height. Then r²SCAN+rVV10 relaxed its atoms for up to about eight steps at Γ, and r²SCAN at one other k-point lined up the sheet and the film's middle by the potentials at their atoms. The insulator's edges are medians over 6 cells of the glass alone, which PET-MAD quenched and r²SCAN relaxed. They are from PBE0 with 1/ε∞ of exact exchange, in one snapshot of PET-MAD's zero-point and 300 K vibrations. The sheet is cut from the 2H crystal, as r²SCAN+rVV10 relaxes that. Its edges are the free sheet's in HSE06, each moved as spin–orbit coupling moves r²SCAN's. The code is our DFT code, but for the crystal, the spin–orbit shifts and the glass's ε∞, which are VASP's.", "check_against_measurements": {"summary": "This method failed its check, against 20 barriers for holes by photoemission on MoS₂ and WS₂ of one or more layers. A change of insulator was 1.31 eV off (root mean square), where 0.5 was allowed and predicting no change gives 1.28. The values were 1.0 eV off, and the worst, one each of TiO₂ and ZnO, 2.5 eV. Three changes of channel on silica were 0.95 eV off, against 0.57. Six conduction edges by internal photoemission were from 0.4 eV too low to 1.4 eV too high. These figures are from before hydrogen was tethered to the anions in the melt. The channel's gap, which the barrier for electrons subtracts, is unchecked, as are the density, the permittivity and the bonds.", "properties": {}}, "known_limit": "Where our DFT code holds a lanthanide's 4f shell in the core, it uses pslibrary's PAW files with an added f projector. That projector was set by agreement with VASP, so a repeat in VASP isn't wholly independent.", "caveats": ["The barriers rest on the dipoles of the film's faces, which the potential and the assumed amount of hydrogen set, and the standard errors leave that out. The potential feels no long-range field, and nothing keeps a film unpolarised. So a stack's barriers are for the film's middle, between faces whose own can differ by 2 eV. An insulator that is grown on a sheet may meet it quite differently, and its screening of the sheet's gap isn't included.", "A stack has a gap if r²SCAN gives it over 0.3 eV at its one k-point. The others are averaged in, and the mean is unsound if they are the majority.", "The learned potential treated Tb as Y. DFT has Tb with its 4f shell in the core, so the edges leave out any 4f levels.", "By our own rule, a cell is partly crystallised if its cations' strongest Bragg peak is over half a perfect crystal's. Glassy ones have 0.15 to 0.4 of it, and some lie between.", "The hybrid's gaps of these glasses can miss those of real films by about 2 eV either way. Silica's is 9.9 eV against a measured 8.9 (Afanas'ev and Stesmans, 2000).", "The quick quench leaves defects in some films, such as molecules of water, or silicon with under four anions."], "against_photoemission": "This very pair wasn't compared. In the check's SiO₂ on multilayer WSe₂, the insulator's conduction edge over the channel's valence edge is 0.41 eV below one group's measured value. This design may miss by another amount.", "this_stack": {"electron_barrier_ev": 2.627, "hole_barrier_ev": 2.852, "r2scan_gap_at_one_k_point_ev": 2.266}, "mean_of_all_stacks": {"electron_barrier_ev": 2.011, "hole_barrier_ev": 3.469, "percent_with_a_gap": 100.0}, "partly_crystallised": false, "strongest_bragg_peak_of_the_cations": 0.243, "closest_pair_across_without_hydrogen": {"atoms": "Se–O", "angstrom": 2.92}, "hydrogens_on_no_anion": 0, "quench_ps": 14.4, "structure_from_learned_potential": {"lattice_angstrom": [[11.424, 0.0, 0.0], [-5.712, 9.894, 0.0], [0.0, 0.0, 24.898]], "sites_fractional": [["W", 0.1383, 0.6546, 0.0609], ["Se", 0.8078, 0.3226, 0.9925], ["Se", 0.8064, 0.3232, 0.1258], ["W", 0.3059, 0.9899, 0.0596], ["Se", 0.9748, 0.6564, 0.9929], ["Se", 0.9709, 0.6547, 0.1272], ["W", 0.1385, 0.156, 0.059], ["Se", 0.8062, 0.8235, 0.9929], ["Se", 0.8058, 0.8221, 0.1267], ["W", 0.3066, 0.4896, 0.06], ["Se", 0.9717, 0.1553, 0.9928], ["Se", 0.9735, 0.1559, 0.1266], ["W", 0.4744, 0.8224, 0.0611], ["Se", 0.1399, 0.4899, 0.9936], ["Se", 0.1395, 0.4875, 0.1269], ["W", 0.4739, 0.324, 0.0585], ["Se", 0.1389, 0.9883, 0.9928], ["Se", 0.1384, 0.9897, 0.1255], ["W", 0.6401, 0.6561, 0.0594], ["Se", 0.3058, 0.3234, 0.9926], ["Se", 0.3065, 0.3214, 0.1255], ["W", 0.8059, 0.9891, 0.0602], ["Se", 0.4729, 0.6569, 0.9934], ["Se", 0.474, 0.6546, 0.1273], ["W", 0.641, 0.1558, 0.0593], ["Se", 0.3065, 0.8214, 0.995], ["Se", 0.3066, 0.8243, 0.1272], ["W", 0.8067, 0.4897, 0.0589], ["Se", 0.473, 0.1549, 0.9923], ["Se", 0.4747, 0.158, 0.1243], ["W", 0.9716, 0.8215, 0.0597], ["Se", 0.6405, 0.4905, 0.9913], ["Se", 0.6396, 0.4887, 0.1254], ["W", 0.973, 0.3223, 0.0599], ["Se", 0.6388, 0.9875, 0.9937], ["Se", 0.6407, 0.9907, 0.1273], ["O", 0.2162, 0.3624, 0.283], ["O", 0.4894, 0.7312, 0.3545], ["O", 0.7351, 0.1847, 0.815], ["Si", 0.9292, 0.8254, 0.5602], ["O", 0.7952, 0.0096, 0.7728], ["Si", 0.9012, 0.5758, 0.7981], ["O", 0.3491, 0.6531, 0.5624], ["O", 0.6664, 0.1459, 0.3355], ["O", 0.0799, 0.499, 0.4543], ["Si", 0.3195, 0.7206, 0.6136], ["O", 0.3693, 0.9374, 0.3469], ["O", 0.1833, 0.8028, 0.7095], ["O", 0.8377, 0.7158, 0.29], ["O", 0.0267, 0.825, 0.4086], ["O", 0.5637, 0.7756, 0.7536], ["O", 0.9003, 0.665, 0.7459], ["Tb", 0.9482, 0.5792, 0.287], ["O", 0.179, 0.6314, 0.2491], ["Tb", 0.5675, 0.6851, 0.5411], ["Tb", 0.385, 0.8849, 0.5184], ["Si", 0.6812, 0.5971, 0.3027], ["Tb", 0.0479, 0.5779, 0.5318], ["Si", 0.487, 0.7517, 0.4181], ["O", 0.0085, 0.3179, 0.3816], ["Tb", 0.1949, 0.7648, 0.3883], ["O", 0.7928, 0.6303, 0.6576], ["O", 0.4258, 0.8807, 0.6059], ["Tb", 0.5958, 0.0465, 0.6517], ["O", 0.7996, 0.1612, 0.6023], ["O", 0.3488, 0.0483, 0.535], ["Tb", 0.3534, 0.5836, 0.2932], ["Tb", 0.0163, 0.2731, 0.4709], ["O", 0.5825, 0.2653, 0.5482], ["O", 0.3959, 0.2752, 0.4096], ["O", 0.2663, 0.1911, 0.7292], ["Si", 0.0677, 0.4788, 0.3885], ["O", 0.5233, 0.5425, 0.6077], ["O", 0.6338, 0.3158, 0.4414], ["O", 0.6295, 0.9086, 0.4193], ["O", 0.161, 0.7916, 0.4839], ["O", 0.4508, 0.1187, 0.6322], ["Tb", 0.3009, 0.8694, 0.2653], ["O", 0.8084, 0.3038, 0.5111], ["O", 0.4067, 0.4788, 0.8187], ["Si", 0.3182, 0.8005, 0.7224], ["O", 0.2944, 0.6995, 0.7748], ["O", 0.5916, 0.0852, 0.4746], ["O", 0.8471, 0.4243, 0.7733], ["O", 0.4861, 0.2532, 0.3128], ["O", 0.6233, 0.5668, 0.7462], ["O", 0.5044, 0.6426, 0.4533], ["Si", 0.7086, 0.8829, 0.7329], ["O", 0.7858, 0.1012, 0.2596], ["Si", 0.8737, 0.3069, 0.5735], ["O", 0.1645, 0.6924, 0.6029], ["O", 0.2996, 0.0424, 0.2321], ["O", 0.6477, 0.5503, 0.5145], ["Tb", 0.7043, 0.4946, 0.5893], ["Si", 0.1912, 0.2683, 0.706], ["O", 0.668, 0.5725, 0.3663], ["O", 0.7969, 0.5713, 0.842], ["O", 0.5536, 0.5983, 0.2765], ["O", 0.7101, 0.9474, 0.6742], ["O", 0.8341, 0.0854, 0.4806], ["O", 0.9224, 0.678, 0.5607], ["O", 0.9847, 0.5524, 0.3685], ["Si", 0.6773, 0.9957, 0.4757], ["O", 0.8704, 0.4372, 0.5978], ["Tb", 0.6611, 0.9403, 0.325], ["Tb", 0.5642, 0.4762, 0.436], ["O", 0.6447, 0.2346, 0.2391], ["O", 0.9494, 0.1789, 0.849], ["Si", 0.7111, 0.2765, 0.7715], ["O", 0.4789, 0.8258, 0.2577], ["Si", 0.7484, 0.2146, 0.2785], ["Si", 0.5748, 0.3224, 0.2588], ["Tb", 0.4409, 0.173, 0.7161], ["Si", 0.4303, 0.3935, 0.6317], ["O", 0.4435, 0.9532, 0.7217], ["Tb", 0.406, 0.5708, 0.7414], ["Tb", 0.9957, 0.2083, 0.3053], ["O", 0.0279, 0.3633, 0.5536], ["O", 0.0102, 0.901, 0.6159], ["Tb", 0.5861, 0.4652, 0.8231], ["Tb", 0.9887, 0.9023, 0.3318], ["O", 0.8932, 0.3532, 0.2831], ["Si", 0.1052, 0.8935, 0.4638], ["O", 0.161, 0.2191, 0.4537], ["Tb", 0.0232, 0.7316, 0.6547], ["O", 0.3358, 0.6941, 0.6778], ["O", 0.807, 0.8201, 0.72], ["O", 0.2145, 0.5771, 0.3606], ["O", 0.1896, 0.5374, 0.8598], ["O", 0.7033, 0.4721, 0.2742], ["O", 0.5327, 0.3635, 0.6654], ["Tb", 0.189, 0.3571, 0.8372], ["Si", 0.7673, 0.6618, 0.718], ["O", 0.5765, 0.2851, 0.7904], ["O", 0.109, 0.7907, 0.3058], ["Si", 0.6529, 0.2466, 0.4931], ["Tb", 0.4945, 0.1439, 0.3807], ["Si", 0.2039, 0.6675, 0.831], ["Tb", 0.2876, 0.2194, 0.2742], ["O", 0.0161, 0.9141, 0.5085], ["O", 0.6686, 0.2105, 0.7127], ["O", 0.1805, 0.3668, 0.751], ["O", 0.0573, 0.176, 0.672], ["O", 0.7089, 0.9782, 0.8739], ["O", 0.1712, 0.1228, 0.3541], ["O", 0.0613, 0.0661, 0.2589], ["O", 0.2365, 0.0328, 0.4405], ["Tb", 0.8968, 0.023, 0.6285], ["Si", 0.7943, 0.0861, 0.8267], ["O", 0.3683, 0.2751, 0.5844], ["Si", 0.4241, 0.1688, 0.5757], ["O", 0.0552, 0.6446, 0.8171], ["O", 0.466, 0.3217, 0.2191], ["O", 0.5911, 0.8905, 0.522], ["O", 0.3715, 0.7819, 0.4403], ["O", 0.3135, 0.3972, 0.6684], ["O", 0.7914, 0.8322, 0.5655], ["O", 0.2906, 0.8105, 0.8632], ["O", 0.8664, 0.9984, 0.3411], ["Si", 0.2364, 0.1686, 0.4149], ["O", 0.1635, 0.1833, 0.8799], ["H", 0.027, 0.0324, 0.2235], ["H", 0.1686, 0.592, 0.2137], ["H", 0.3715, 0.0999, 0.2076], ["H", 0.5155, 0.832, 0.2222], ["H", 0.1908, 0.1206, 0.8913], ["H", 0.9971, 0.1343, 0.8651], ["H", 0.6158, 0.9149, 0.8656], ["H", 0.2683, 0.8105, 0.9005]]}, "structure_after_r2scan": {"lattice_angstrom": [[11.424, 0.0, 0.0], [-5.712, 9.894, 0.0], [0.0, 0.0, 24.898]], "sites_fractional": [["W", 0.1074, 0.6696, 0.0564], ["Se", 0.7765, 0.3376, 0.987], ["Se", 0.7756, 0.3378, 0.1214], ["W", 0.2749, 0.005, 0.0552], ["Se", 0.9436, 0.6717, 0.9882], ["Se", 0.94, 0.669, 0.1231], ["W", 0.1087, 0.1711, 0.0547], ["Se", 0.7767, 0.8379, 0.9881], ["Se", 0.7748, 0.8371, 0.1228], ["W", 0.2758, 0.5045, 0.0554], ["Se", 0.9417, 0.1701, 0.9879], ["Se", 0.9425, 0.1707, 0.1223], ["W", 0.4435, 0.8378, 0.0559], ["Se", 0.1087, 0.5048, 0.9886], ["Se", 0.1078, 0.5017, 0.1224], ["W", 0.4426, 0.3387, 0.054], ["Se", 0.1076, 0.0032, 0.9882], ["Se", 0.1085, 0.005, 0.1222], ["W", 0.6094, 0.6711, 0.0549], ["Se", 0.2745, 0.339, 0.9876], ["Se", 0.2766, 0.337, 0.122], ["W", 0.7755, 0.0038, 0.0553], ["Se", 0.4419, 0.6714, 0.9881], ["Se", 0.4432, 0.6703, 0.1227], ["W", 0.6099, 0.1707, 0.0542], ["Se", 0.2747, 0.8368, 0.9904], ["Se", 0.2762, 0.8387, 0.1229], ["W", 0.7756, 0.5043, 0.0543], ["Se", 0.4417, 0.1703, 0.9871], ["Se", 0.4447, 0.173, 0.1198], ["W", 0.9418, 0.8369, 0.0557], ["Se", 0.6094, 0.5051, 0.9867], ["Se", 0.6087, 0.5039, 0.1215], ["W", 0.9419, 0.3368, 0.0549], ["Se", 0.6085, 0.0029, 0.988], ["Se", 0.6102, 0.0059, 0.1226], ["O", 0.2202, 0.3621, 0.2836], ["O", 0.4951, 0.7289, 0.3554], ["O", 0.7313, 0.1634, 0.8227], ["Si", 0.9387, 0.8226, 0.5612], ["O", 0.806, 0.0066, 0.774], ["Si", 0.9114, 0.5622, 0.8024], ["O", 0.3554, 0.6486, 0.5643], ["O", 0.6731, 0.1456, 0.3345], ["O", 0.089, 0.4986, 0.4551], ["Si", 0.3285, 0.7167, 0.616], ["O", 0.3788, 0.9361, 0.3465], ["O", 0.1883, 0.7932, 0.7139], ["O", 0.8459, 0.7156, 0.2882], ["O", 0.036, 0.827, 0.4103], ["O", 0.5786, 0.7744, 0.7483], ["O", 0.9039, 0.6359, 0.7462], ["Tb", 0.9541, 0.5772, 0.2874], ["O", 0.1801, 0.6313, 0.2488], ["Tb", 0.5759, 0.6816, 0.5425], ["Tb", 0.3929, 0.8805, 0.5211], ["Si", 0.6889, 0.5978, 0.3005], ["Tb", 0.0585, 0.5768, 0.5337], ["Si", 0.4962, 0.7515, 0.419], ["O", 0.0143, 0.3171, 0.3822], ["Tb", 0.2038, 0.7649, 0.3892], ["O", 0.7979, 0.6304, 0.66], ["O", 0.4408, 0.8753, 0.6093], ["Tb", 0.6096, 0.0353, 0.6584], ["O", 0.8045, 0.1613, 0.604], ["O", 0.3563, 0.043, 0.5396], ["Tb", 0.3588, 0.5842, 0.2927], ["Tb", 0.0244, 0.2714, 0.4712], ["O", 0.5911, 0.2641, 0.5487], ["O", 0.4044, 0.2761, 0.41], ["O", 0.2763, 0.1869, 0.7307], ["Si", 0.0741, 0.4781, 0.3894], ["O", 0.5323, 0.5364, 0.6091], ["O", 0.644, 0.3144, 0.4419], ["O", 0.6382, 0.9092, 0.42], ["O", 0.1696, 0.7899, 0.4852], ["O", 0.4747, 0.1192, 0.6348], ["Tb", 0.3047, 0.87, 0.2648], ["O", 0.8184, 0.3058, 0.5126], ["O", 0.4148, 0.4729, 0.8212], ["Si", 0.3241, 0.7912, 0.7253], ["O", 0.3051, 0.6899, 0.7772], ["O", 0.6014, 0.0843, 0.4765], ["O", 0.86, 0.406, 0.7841], ["O", 0.4931, 0.2525, 0.3122], ["O", 0.6308, 0.5556, 0.751], ["O", 0.5147, 0.6424, 0.454], ["Si", 0.731, 0.8784, 0.7337], ["O", 0.7869, 0.0977, 0.2575], ["Si", 0.8822, 0.3067, 0.5751], ["O", 0.1764, 0.696, 0.6044], ["O", 0.2943, 0.0382, 0.23], ["O", 0.6574, 0.5485, 0.5153], ["Tb", 0.7142, 0.4938, 0.5906], ["Si", 0.2019, 0.265, 0.7074], ["O", 0.6771, 0.5722, 0.3642], ["O", 0.8081, 0.5663, 0.8447], ["O", 0.5619, 0.6019, 0.2753], ["O", 0.7424, 0.9438, 0.6739], ["O", 0.8424, 0.0822, 0.4843], ["O", 0.9314, 0.6753, 0.5618], ["O", 0.9895, 0.5502, 0.3697], ["Si", 0.6854, 0.9937, 0.4772], ["O", 0.8837, 0.4387, 0.5999], ["Tb", 0.6639, 0.9381, 0.324], ["Tb", 0.5764, 0.4772, 0.4356], ["O", 0.6466, 0.2314, 0.2377], ["O", 0.9552, 0.1675, 0.8525], ["Si", 0.7193, 0.2629, 0.779], ["O", 0.4817, 0.8233, 0.2568], ["Si", 0.7512, 0.2119, 0.2766], ["Si", 0.5787, 0.3213, 0.2574], ["Tb", 0.4533, 0.1686, 0.7194], ["Si", 0.4414, 0.3893, 0.6351], ["O", 0.449, 0.9445, 0.7247], ["Tb", 0.4197, 0.5662, 0.7435], ["Tb", 0.9978, 0.2084, 0.3044], ["O", 0.0354, 0.3573, 0.5553], ["O", 0.0187, 0.8991, 0.6167], ["Tb", 0.5942, 0.4571, 0.8294], ["Tb", 0.9945, 0.902, 0.3329], ["O", 0.8965, 0.35, 0.2819], ["Si", 0.1165, 0.8937, 0.4654], ["O", 0.1669, 0.2116, 0.4551], ["Tb", 0.0308, 0.7298, 0.6572], ["O", 0.34, 0.6859, 0.68], ["O", 0.8248, 0.8082, 0.7319], ["O", 0.2199, 0.5761, 0.3607], ["O", 0.2007, 0.5307, 0.8635], ["O", 0.7081, 0.4713, 0.2718], ["O", 0.5439, 0.3605, 0.6693], ["Tb", 0.1978, 0.3486, 0.8387], ["Si", 0.7756, 0.6491, 0.7226], ["O", 0.5867, 0.2782, 0.7952], ["O", 0.1159, 0.7897, 0.3078], ["Si", 0.6626, 0.246, 0.4941], ["Tb", 0.5026, 0.1435, 0.3808], ["Si", 0.2154, 0.6599, 0.8337], ["Tb", 0.2915, 0.2183, 0.275], ["O", 0.0282, 0.9148, 0.5104], ["O", 0.681, 0.2003, 0.7195], ["O", 0.1881, 0.3605, 0.7528], ["O", 0.0719, 0.176, 0.671], ["O", 0.719, 0.9551, 0.8755], ["O", 0.1814, 0.1183, 0.3556], ["O", 0.0654, 0.0658, 0.2602], ["O", 0.2505, 0.0319, 0.4423], ["Tb", 0.9159, 0.0354, 0.6214], ["Si", 0.8005, 0.0717, 0.8304], ["O", 0.3778, 0.2671, 0.5895], ["Si", 0.438, 0.1651, 0.5791], ["O", 0.0669, 0.6388, 0.8205], ["O", 0.4687, 0.3213, 0.2185], ["O", 0.5991, 0.887, 0.523], ["O", 0.3803, 0.7807, 0.4415], ["O", 0.3256, 0.3956, 0.6713], ["O", 0.8002, 0.8277, 0.5648], ["O", 0.3062, 0.8054, 0.8637], ["O", 0.871, 0.9991, 0.3412], ["Si", 0.2462, 0.1658, 0.4161], ["O", 0.1713, 0.166, 0.8786], ["H", 0.0349, 0.0284, 0.2249], ["H", 0.1688, 0.5887, 0.2141], ["H", 0.3634, 0.094, 0.2041], ["H", 0.5189, 0.8299, 0.2214], ["H", 0.1871, 0.0923, 0.8721], ["H", 0.008, 0.1253, 0.8661], ["H", 0.624, 0.8966, 0.8684], ["H", 0.2723, 0.8192, 0.8971]]}, "definitions": "The barrier for holes is the channel's valence edge less the insulator's, and that for electrons is the insulator's conduction edge less the channel's. By our own rule, the glass's valence edge passes over one filled level for every 20 anions, which in oxides usually puts it 0.2 to 0.7 eV under the highest, and with nitrogen can put it further. Its conduction edge passes over up to as many empty levels that are spread over fewer than ten atoms.", "run_times": ["r²SCAN and HSE06 on the channel in our DFT code, 2 runs (3 to 12 atoms): 24 to 45 s each on 16 vCPUs (AMD EPYC, Intel Xeon).", "melt, quench and vibrations of the glass with PET-MAD, 6 runs (110 atoms): 1,655 to 3,302 s each on 4 vCPUs (AMD EPYC).", "r²SCAN relaxation of the glass in our DFT code, 6 runs (110 atoms): 213 to 869 s each on 16 vCPUs (AMD EPYC, Intel Xeon).", "levels of the glass in our DFT code, once with HSE06 and twice with dielectric-dependent PBE0, 6 runs (110 atoms): 219 to 631 s each on 16 vCPUs (AMD EPYC, Intel Xeon).", "melt and quench of the film with PET-MAD, 16 runs (133 atoms): 853 to 1,870 s each on 4 vCPUs (AMD EPYC, Intel Xeon).", "relaxation of the sheet on the film with PET-MAD and D3, 16 runs (169 atoms): 360 to 782 s each on 4 vCPUs (AMD EPYC).", "r²SCAN+rVV10 relaxation of the stack in our DFT code, 16 runs (169 atoms): 88 to 264 s each on 16 vCPUs (AMD EPYC, Intel Xeon)."]}